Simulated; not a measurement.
{"formula": "Rb3Ce2ThS6", "space_group": "C2/m", "property": "electric field gradients and quadrupole couplings", "method": {"name": "r²SCAN+rVV10", "program": "dft", "known_error": "In our tests on 74 crystals, none a known magnet or with a U, 83 quadrupole couplings lay typically 10% from the measured ones, but small ones can be far off, and in four salts with nearly degenerate d orbitals Fe's Mössbauer splittings were mostly 1.6 to 3 times too large."}, "notes": ["The gradients are for atoms at rest. Vzz is the tensor's principal value of largest size. A coupling is the size of eQVzz/h, for the isotope's tabulated quadrupole moment Q (Stone, IAEA, INDC(NDS)-0833, 2021). A site's number counts its element's sites in the structure's order.", "Spin–orbit coupling is left out, which can move the gradients at and beside Ce and Th. In our tests it moved some heavy elements' by next to nothing, and Bi's in Bi₂Se₃ by over half.", "We haven't compared a gradient at Th with measurement, so the known error doesn't cover it.", "The gradients are those of the magnetic state, whose order, uneven filling of the orbitals or slight distortion can give a site a gradient or an asymmetry that the structure's symmetry forbids. Where it makes a site's atoms differ, the largest is given. An NQR line leaves out the hyperfine field of that order, which would split it.", "The remaining notes are on the crystal's structure and ground state.", "r²SCAN leaves the 4f electron of trivalent Ce at the Fermi level, which can make an insulator a metal. A partly filled 4f shell has several states in r²SCAN, and a calculation can end in one that is up to 0.1 eV per atom above the lowest.", "r²SCAN+rVV10 can give a metal moments that are too large, or that the real one lacks, and can choose the wrong order."], "caution": "Some of these results are doubtful; see the notes after them.", "structure": {"cell": {"a": 7.289, "b": 12.625, "c": 7.998, "beta": 107.68}, "sites": [["Rb", "2a", 0, 0, 0], ["Rb", "4g", 0, 0.3309, 0], ["Ce", "4h", 0, 0.1665, 0.5], ["Th", "2d", 0, 0.5, 0.5], ["S", "4i", 0.2424, 0, 0.7021], ["S", "8j", 0.2297, 0.3375, 0.7013]], "relaxed_in": "r²SCAN+rVV10", "starting_structure": "a calculated one from the Alexandria database"}, "values": {"sites": {"Rb1": {"Vzz_1e21_V_per_m2": -5.21, "asymmetry": 0.02, "Vzz_axis": "at 43° to its shortest bond (to S)", "isotope": "87Rb", "quadrupole_coupling_size_MHz": 16.8, "highest_NQR_line_MHz": 8.4}, "Rb2": {"Vzz_1e21_V_per_m2": -5.11, "asymmetry": 0.01, "Vzz_axis": "at 43° to its shortest bond (to S)", "isotope": "87Rb", "quadrupole_coupling_size_MHz": 16.5, "highest_NQR_line_MHz": 8.24}, "Ce": {"Vzz_1e21_V_per_m2": null}, "Th": {"Vzz_1e21_V_per_m2": 10.7, "asymmetry": 0.03, "isotope": "229Th", "quadrupole_coupling_size_MHz": 804, "highest_NQR_line_MHz": 241}, "S1": {"Vzz_1e21_V_per_m2": -0.31, "asymmetry": 0.18, "isotope": "33S", "quadrupole_coupling_size_MHz": 0.526, "highest_NQR_line_MHz": 0.265}, "S2": {"Vzz_1e21_V_per_m2": -0.32, "asymmetry": 0.11, "isotope": "33S", "quadrupole_coupling_size_MHz": 0.537, "highest_NQR_line_MHz": 0.269}}}, "ground_state": {"method": "r²SCAN+rVV10", "program": "dft", "energy_above_hull_meV_per_atom": 19, "magnetic_order": "antiferromagnetic", "kind_of_order_is_decided_in_this_method": false}, "notes_on_the_results": {"notes": ["In 10²¹ V/m², Vzz comes out as +4.54 (asymmetry 0.03) at Ce. That isn't given as a value, since the f shell may be partly filled, and this calculation can't be relied on for which of its orbitals are filled.", "At Th, S1 and S2, a coarser mesh of k-points may change the gradient by up to a quarter, or by 0.04 × 10²¹ V/m² where it is small.", "The remaining notes are on the crystal's structure and ground state.", "The magnetic order is undecided, since the lowest states are too close to rank with confidence.", "The ground state's Fermi level lies about 0.3 eV above a gap of about 0.4 eV, with 2 electrons between them for every 24 atoms."]}, "run_times": {"this_property": ["r²SCAN+rVV10 single point with electric field gradients, 2 runs (24 atoms, spin-polarised): 75 s (147 k-points) and 6.6 min (288 k-points) on 16 vCPUs."]}}